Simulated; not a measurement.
{"material": "amorphous Si₅₂B₂₉P₁₉ oxide", "nominal_atomic_percent": {"B": 9.83, "O": 66.1, "P": 6.44, "Si": 17.63}, "how_its_cells_were_made": "The learned potential PET-MAD-S 1.6 cooled 6 melts of about 99 atoms (starting temperature 4300 to 4500 K) at 120 K/ps, with its pressure corrected to DFT's, to 45% of their starting temperature, and then to 300 K in a few ps. VASP, in r²SCAN+rVV10 without spin, then relaxed each glass's atoms and volume at 0 K. Springs kept the hot anions from pairing. So fast a quench leaves more disorder than a real glass has, and the composition may really crystallise or unmix.", "cell": "Number 6 of 6. One cell's values scatter about the glass's.", "atoms_in_the_cell": {"B": 10, "O": 66, "P": 6, "Si": 18}, "structure": {"method": "A learned potential's quench, last relaxed in r²SCAN+rVV10 by our DFT code.", "cubic_cell_side_angstrom": 11.161, "positions_angstrom": {"B": [[5.99, 5.29, 4.05], [3.08, 0.81, 0.44], [8.17, 1.54, 5.01], [0.68, 9.62, 1.93], [0.89, 5.38, 2.05], [7.49, 1.26, 9.6], [9.24, 3.09, 9.71], [10.73, 11.11, 8.68], [8.63, 0.29, 2.9], [0.56, 2.18, 8.12]], "O": [[10.48, 3.29, 10.2], [3.17, 9.39, 4.06], [5.13, 7.88, 4.12], [6.67, 8.3, 2.08], [6.22, 3.55, 7.56], [9.92, 0.86, 2.72], [6.41, 8.6, 9.29], [8.43, 8.98, 10.88], [7.8, 10.37, 6.26], [10.94, 5.6, 8.78], [7.46, 11.06, 9.43], [6.45, 4.64, 5.15], [0.48, 6.59, 2.49], [10.73, 7.78, 10.76], [7.37, 6.3, 8.18], [4.83, 5.1, 3.44], [3.24, 3.24, 3.77], [4.44, 5.71, 7.37], [3.17, 7.47, 6.05], [10.92, 10.05, 9.51], [2.94, 1.26, 10.33], [1.15, 1.51, 3.3], [8.68, 3.92, 6.47], [1.11, 8.22, 4.76], [10.23, 9.22, 5.99], [7.94, 0.66, 3.99], [10.87, 3.94, 5.14], [6.34, 2.0, 9.62], [0.14, 2.15, 1.11], [6.31, 8.25, 6.7], [6.26, 4.7, 9.96], [8.64, 8.57, 7.95], [6.17, 10.16, 0.29], [9.86, 7.33, 4.22], [1.98, 9.0, 10.36], [10.67, 2.69, 7.36], [0.69, 10.97, 1.54], [2.91, 5.02, 5.41], [1.77, 8.89, 1.62], [1.87, 3.58, 10.75], [1.94, 5.85, 7.53], [10.76, 9.11, 2.52], [3.26, 10.62, 0.64], [10.96, 6.69, 6.49], [9.78, 11.07, 7.72], [0.39, 1.02, 8.82], [8.37, 6.34, 10.58], [7.08, 2.14, 5.54], [7.4, 8.7, 4.37], [4.13, 3.33, 9.26], [3.99, 8.2, 0.59], [8.04, 10.63, 2.01], [0.07, 4.79, 1.1], [5.35, 10.36, 5.33], [1.77, 2.77, 8.29], [5.38, 10.5, 2.75], [9.19, 7.27, 1.64], [6.93, 6.26, 3.52], [9.47, 1.84, 5.37], [2.89, 6.66, 3.56], [0.8, 7.9, 8.37], [8.56, 4.11, 9.16], [3.59, 0.71, 4.0], [1.99, 4.73, 2.48], [8.74, 1.81, 9.77], [3.08, 1.64, 1.54]], "P": [[6.46, 7.73, 3.52], [0.17, 1.11, 2.2], [2.87, 9.12, 0.49], [3.25, 5.99, 6.58], [10.01, 3.19, 6.03], [0.53, 6.43, 7.85]], "Si": [[10.85, 7.87, 5.38], [7.06, 3.62, 6.21], [2.7, 7.91, 4.51], [5.72, 3.42, 9.09], [0.5, 8.66, 9.78], [3.16, 4.98, 3.71], [9.12, 9.8, 7.0], [7.66, 5.4, 9.5], [9.17, 7.58, 0.05], [7.14, 7.88, 8.03], [6.62, 9.43, 5.65], [4.37, 10.47, 4.03], [2.7, 2.73, 9.64], [6.54, 9.93, 1.82], [10.36, 7.51, 2.7], [2.85, 1.85, 3.15], [0.39, 3.53, 0.18], [7.12, 9.7, 10.23]]}}, "density": {"method": "The volume that VASP's r²SCAN+rVV10 gave after the learned potential's quench.", "known_error": "It was 4% from the measured density (root mean square) in 45 oxide glasses and dense films.", "g_per_cm3": 2.22}, "thermal_conductivity": {"method": "Calculated by the harmonic theory of Allen and Feldman, in r²SCAN+rVV10 without spin, by our plane-wave PAW DFT code. That relaxed the cell's atoms again at its volume, to 0.003 eV/Å, and found its force constants by perturbation theory, at 500 eV and Γ. They were interpolated to 4×4×4 wavevectors, with the long-ranged forces of the Born charges. A mode's diffusivity sums its couplings to the others by the heat flux, and we gave that sum's delta function a Gaussian's standard deviation of 1.7 meV, which is four spacings of the lower half of the modes. The modes have Bose–Einstein statistics, and the structure is frozen at every temperature. Anharmonicity, the long free paths of sound waves, any electrons' heat and a film's interfaces are left out.", "known_error": "It usually reads low, and it failed its check on films. For about 55 bulk oxide glasses at room temperature, it gave a median 0.8 of the measured value, and 0.65 to 1.1 for eight in ten. About a quarter of those were measured as diffusivities, which we multiplied by our own heat capacities. For 19 oxide and nitride films the median was 0.8 too, but that range was 0.5 to 1.6, and it predicted the changes between one laboratory's films no better than assuming none. In–Zn and In–Ga–Zn oxides read 0.45 to 0.75, and no oxide of Hf or Zr could be checked. Other temperatures are nearly unchecked, and the cold values can be much lower still, as Si₃N₄'s was at 100 K.", "at_300_k_w_per_m_k": 0.739, "along_x_y_and_z_at_300_k_w_per_m_k": [0.772, 0.786, 0.658], "by_temperature_w_per_m_k": {"100 K": 0.368, "150 K": 0.507, "200 K": 0.607, "250 K": 0.682, "300 K": 0.739, "400 K": 0.821, "500 K": 0.875, "600 K": 0.912}}, "dielectric_response": {"method": "Perturbation theory in r²SCAN+rVV10 by our DFT code, on a shifted 2×2×2 mesh, with the ions' part from the harmonic modes at Γ. One soft mode can dominate that part in a cell.", "known_error": "These weren't themselves checked against measurements. In 356 oxide cells both constants were a median 2% above those of a method in VASP, whose static constant erred by about 25% against measured oxides. That one was 1.6 to 1.8 times too high for five of nine films with much La or Zr, and only 0.4 to 0.6 of the four highest measured constants, those of Nb₂O₅, SrTa₂O₆, LaLuO₃ and a bismuth borate.", "electronic_dielectric_constant": 2.2, "static_dielectric_constant": 4.01, "mean_born_charges_e": {"B": 2.31, "O": -1.57, "P": 3.43, "Si": 3.34}}, "run_times": ["r²SCAN+rVV10 relaxation, perturbation theory with a field and Allen–Feldman sums in our DFT code (100 atoms): 382 s on 16 vCPUs (AMD EPYC)."]}